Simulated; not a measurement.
{"formula": "RaMnF4", "space_group": "Cmc2_1", "property": "effective masses", "method": {"name": "r²SCAN+U without spin–orbit coupling or phonons, as the bare bands' conductivity masses, averaged over each edge's carriers at 300 K", "program": "The DFT code and BoltzTraP2 26.3.1"}, "notes": ["A carrier's mass is the harmonic mean over directions.", "The distance to the next band is the least at one k-point, among the states within 0.1 eV of the edge.", "The masses are averaged over magnetic domains.", "The moments are held in their order, which a real crystal may have lost at 300 K. Another order, even of nearly the same energy, can halve or double a heavy mass.", "Values are capped at 50 mₑ. A heavier mass is only rough, and the interpolation's noise can make it far too light.", "These masses can depend strongly on the U, and with the same U two codes differed by a quarter in one of our tests. Real carriers in such a crystal may hop as small polarons, which are left out.", "The remaining notes are on the crystal's structure and ground state.", "Nearly all the compounds of Ra from which the hull is built are copies of like elements' compounds, so a missing competing phase is likelier than usual.", "In our tests on five chlorides and bromides, the gap in r²SCAN with a U was up to 1.5 eV too narrow. We have tested no fluoride, whose gap may be several eV too narrow.", "r²SCAN+U can choose the wrong magnetic order, or give one to a crystal that really has none."], "caution": "Some of these results are doubtful; see the notes after them.", "structure": {"cell": {"a": 4.338, "b": 15.08, "c": 6.083}, "sites": [["Ra", "4a", 0, 0.1502, 0], ["Mn", "4a", 0, 0.4137, 0.0399], ["F", "4a", 0, 0.0775, 0.553], ["F", "4a", 0, 0.3005, 0.2414], ["F", "4a", 0, 0.3301, 0.7712], ["F", "4a", 0, 0.4677, 0.3696]], "relaxed_in": "r²SCAN+U (U = 1.7 eV on Mn)", "starting_structure": "a guess, made by putting other elements into another crystal's structure, with its cell estimated from like compounds, by learned potentials and a fit to DFT's volumes"}, "values": {"electron_mass_mₑ": 0.48, "electron_masses_by_direction_mₑ": {"along b": 0.46, "along c": 0.47, "along a": 0.5}, "electron_density_of_states_mass_mₑ": 0.47, "effective_density_of_conduction_states_at_300_K_per_cm3": 8.1e+18, "distance_to_the_next_conduction_band_of_its_spin_eV": 1.52, "hole_mass_mₑ": "over 50", "hole_masses_by_direction_mₑ": {"along c": 25, "along b": "over 50", "along a": "over 50"}, "hole_density_of_states_mass_mₑ": 24, "effective_density_of_valence_states_at_300_K_per_cm3": 3e+21, "distance_to_the_next_valence_band_of_its_spin_eV": 0.0}, "ground_state": {"method": "r²SCAN+U", "program": "dft", "energy_above_hull_meV_per_atom": 0, "magnetic_order": "antiferromagnetic"}, "notes_on_the_results": {"notes": ["Holes: 25.0 mₑ along c, 400 along b and 580 along a, with a harmonic mean of 68. Their density-of-states mass, with all bands and valleys, is 24.2 mₑ. At the edge's own wavevector, the next band of its spin lies 0.03 eV lower. Among the states within 0.1 eV of the edge, that vertical distance falls to zero.", "The magnetic cell is twice as large as the crystal's primitive cell. That folds the bands, so the next band can be the same one, brought from another wavevector."], "on_the_method": {"known_error": "We have no test on magnets or on bands as narrow as its holes', whose masses depend strongly on the functional and the U, and whose real carriers often hop as small polarons."}}, "run_times": {"this_property": ["r²SCAN+U single point with band energies, 5 runs (24 atoms, 120 k-points, spin-polarised): from 2.8 min (bands at 48 k-points) to 7.4 min (bands at 320 k-points) on 16 vCPUs (Intel Xeon), summing to 27 min.", "BoltzTraP2, band interpolation and Boltzmann transport (24 atoms, 10 bands, 255 irreducible k-points): 5 s on 4 vCPUs (AMD EPYC).", "Together these used 7.3 vCPU-hours."]}}